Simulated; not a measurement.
{"what": "The passage of one Cs atom through monolayer 1H-WS₂ with two neighbouring S vacancies in the upper face.", "series": ["Metals through monolayer 1H-WS₂ with two neighbouring S vacancies in the upper face (the metal changes)", "Cs through openings in monolayer 1H-WS₂ (the opening changes)"], "method": "Plane-wave PAW DFT in our DFT code, with a smooth cutoff about 330 eV, Gaussian smearing of 0.01 eV, a dipole correction and a search for lower electronic states at each minimum and top. Structures, and every value that names no other method, are from r²SCAN+rVV10 on Γ alone, at its own lattice constant. The values of HSE06+rVV10, rev-vdW-DF2, RPBE are single points at those structures, and not their own minima or saddles. HSE06's rVV10 has our DFT code's own fitted damping. RPBE has no dispersion. Each value under energies includes the change that r²SCAN+rVV10 gave on a Γ-centred 3×3 k-mesh. The periodic cell is neutral, with one guest, and the sheet free-standing, with no substrate, metal film or field. Energies are static, with no zero-point or thermal terms, and with collinear spin and no spin–orbit coupling.", "search": "The learned potential PET-MAD-S 1.6 proposed the structures: it dropped the atom on up to ten spots of each face (or of one, where they're alike) and put it at 16 random places in the sheet, all within 2.3 Å of the defect's middle, and relaxed 3 ways through, of which 2 had their minima relaxed in DFT. The minima and tops given here were then relaxed in r²SCAN+rVV10, with every atom free and the cell fixed, the tops by a climbing elastic band. The atom was also dropped into the widest channel in r²SCAN+rVV10 itself. The path is the lowest over all those hops, which may be joined through copies by symmetry. Hops that looked far lower than the highest weren't climbed. No path was tried on which the atom stays behind in place of one of the sheet's, so a lower route may exist.", "lab_check": "The barriers are unchecked, as we found no measured one for a metal's passage through a known opening. Against related measurements, mostly on supported sheets or bulk crystals, r²SCAN+rVV10 missed two of our marks. Taking a top under the free atom's energy plus 0.3 eV as passable, it gave 4 of 5 reported outcomes (3 of them inferred with DFT's help), but not the only one that was blocked, Au at bilayer silica. For K on graphene it gave a binding 46% (0.46 eV) stronger, and a height just over 7% lower, than those on graphite, against marks of 25% and 7%. It met our marks on 6 bond lengths in graphene's holes (1.2% off on average; 4 are EXAFS fits of N-doped carbon powders) and on adatoms' sites and magnetism (5 of 6 right, but not Co's site).", "known_errors": "The search can miss a lower path or minimum. A second one, with other random starts and twice the effort, moved 5 of 58 random cases' barriers by over 0.1 eV: one down by 0.4 eV (53%), and four up by 8 to 14%. Another learned potential led DFT to a barrier over 0.1 eV lower in 2 of 27 (by 4 to 5%), and to such a deeper minimum in 1 of 28 (by 7% of its binding). Cells about twice as large moved 10 barriers by 0.05 eV on average (1.5% of their mean, but 45% of the smallest), and their binding energies by up to 7%, though the cases that depend most on the k-mesh weren't among them. In 4 cases VASP, on the same structures, differed by up to 0.02 eV in the barrier (at most 8%) and up to 0.13 eV in the binding energy (29% of that one).", "definitions": "A minimum counts if the guest has pulled none of the sheet's atoms from its place and lies within 3.1 Å of the defect's axis, or else only where no other was found. A landing is the lowest such one that an atom dropped from that side relaxed into, which can lie within the sheet, or at which the proposed paths stopped at over 2.1 Å from the middle on that side, if the way from there has the same top. A barrier is the path's top over that landing, so it leaves out the energy to get away again afterwards. The binding energy is the free atom's and the empty sheet's, less that of the deepest minimum that counts, which needn't lie on the path. A height is over the sheet's middle plane, as that lies about the atom. The solid metal is bcc Cs.", "empty_sheet": {"cell": "W27S52", "unstrained_lattice_constant_A": 3.17, "faces_are_alike": false, "widest_straight_channel_radius_to_the_nuclei_A": 1.66, "cell_moment_muB": {"r²SCAN+rVV10": 0.0, "HSE06+rVV10": 0.0, "rev-vdW-DF2": 0.0, "RPBE": 0.0}, "highest_filled_and_lowest_empty_level_from_the_upper_vacuum_eV": {"r²SCAN+rVV10": [-5.89, -4.6], "HSE06+rVV10": [-6.15, -4.44]}, "about": "This is the lowest form that was found from starts near the plain cut. One whose atoms have hopped to other sites could be lower.", "largest_move_as_the_opening_relaxed_A": 0.27}, "free_atom_moment_muB": {"r²SCAN+rVV10": 1.0, "HSE06+rVV10": 1.0, "rev-vdW-DF2": 1.0, "RPBE": 1.0}, "energies": {"barrier_from_above_eV": {"r²SCAN+rVV10": 13.41, "HSE06+rVV10": 12.88, "rev-vdW-DF2": 13.02, "RPBE": 13.62}, "barrier_from_below_eV": {"r²SCAN+rVV10": 13.06, "HSE06+rVV10": 12.52, "rev-vdW-DF2": 12.69, "RPBE": 13.38}, "binding_energy_eV": {"r²SCAN+rVV10": 2.97, "HSE06+rVV10": 2.98, "rev-vdW-DF2": 2.66, "RPBE": 2.15}, "top_over_the_free_atom_eV": {"r²SCAN+rVV10": 10.43, "HSE06+rVV10": 9.9, "rev-vdW-DF2": 10.36, "RPBE": 11.47}, "deepest_minimum_over_the_solid_metal_eV": {"r²SCAN+rVV10": -2.2}, "top_over_the_solid_metal_eV": {"r²SCAN+rVV10": 11.21}, "deepest_minimum_over_an_adatom_on_the_perfect_sheet_eV": {"r²SCAN+rVV10": -1.28, "HSE06+rVV10": -1.34, "rev-vdW-DF2": -1.28, "RPBE": -1.26}, "top_over_an_adatom_on_the_perfect_sheet_eV": {"r²SCAN+rVV10": 12.13, "HSE06+rVV10": 11.54, "rev-vdW-DF2": 11.74, "RPBE": 12.36}}, "agreement": {"barrier_from_above": "The 4 functionals span 0.74 eV (6% of r²SCAN+rVV10's value), and agree on the sign.", "binding_energy": "The 4 functionals span 0.83 eV (28% of r²SCAN+rVV10's value), and agree on the sign.", "top_over_the_free_atom": "The 4 functionals span 1.57 eV (15% of r²SCAN+rVV10's value), and agree on the sign."}, "rates": {"about": "log₁₀ of the passages a second of an atom at the upper landing, by Arrhenius's law with an assumed, and not calculated, attempt frequency of 10¹³ per second. It leaves out getting away on the far side, and the atom's leaving by easier ways.", "at_100_C": {"r²SCAN+rVV10": -168.1, "HSE06+rVV10": -161.0, "rev-vdW-DF2": -162.8, "RPBE": -171.0, "spread_in_decades": 10.0}, "at_400_C": {"r²SCAN+rVV10": -87.4, "HSE06+rVV10": -83.4, "rev-vdW-DF2": -84.5, "RPBE": -89.0, "spread_in_decades": 5.5}}, "landing_from_above": {"height_A": 3.72, "nearest_neighbours_A": {"S": [3.57, 3.61, 3.66, 3.68, 3.72], "W": [4.09, 4.09, 4.17]}, "guest_hirshfeld_moment_muB": 0.01, "guest_bader_charge_e": 0.88, "largest_move_of_a_sheet_atom_A": 0.08, "cell_moment_muB": {"r²SCAN+rVV10": 1.0, "HSE06+rVV10": 1.0, "rev-vdW-DF2": 1.0, "RPBE": 1.0}, "highest_filled_and_lowest_empty_level_from_the_upper_vacuum_eV": {"r²SCAN+rVV10": [-4.07, -3.7], "HSE06+rVV10": [-4.3, -3.54]}}, "landing_from_below": {"height_A": -4.42, "nearest_neighbours_A": {"S": [3.38, 3.39, 3.41]}, "guest_hirshfeld_moment_muB": 0.0, "guest_bader_charge_e": 0.9, "largest_move_of_a_sheet_atom_A": 0.07, "cell_moment_muB": {"r²SCAN+rVV10": 1.0, "HSE06+rVV10": 1.0, "rev-vdW-DF2": 1.0, "RPBE": 1.0}, "highest_filled_and_lowest_empty_level_from_the_upper_vacuum_eV": {"r²SCAN+rVV10": [-4.94, -4.58], "HSE06+rVV10": [-5.17, -4.42]}}, "top_of_the_path": {"height_A": -0.96, "nearest_neighbours_A": {"W": [2.62, 2.75, 2.83, 3.61, 3.68], "S": [2.63, 2.85, 2.91, 3.26, 3.41, 3.63]}, "guest_hirshfeld_moment_muB": 0.05, "guest_bader_charge_e": 0.55, "sheet_bonds_opened": ["S–W from 2.38 to 5.24 Å"], "sheet_bonds_made": ["S–W from 4.11 to 2.60 Å", "S–W from 4.02 to 2.50 Å"], "largest_move_of_a_sheet_atom_A": 1.57, "cell_moment_muB": {"r²SCAN+rVV10": 1.0, "HSE06+rVV10": 1.0, "rev-vdW-DF2": 1.0, "RPBE": 1.0}, "highest_filled_and_lowest_empty_level_from_the_upper_vacuum_eV": {"r²SCAN+rVV10": [-5.24, -4.84], "HSE06+rVV10": [-5.52, -4.7]}, "energy_of_bending_the_sheet_alone_eV": 9.32}, "path": {"about": "From above to below, in r²SCAN+rVV10, without the finer mesh. Energies count from the landing from above, and the images' include the smearing's entropy.", "steps": [{"minimum_eV": 0.0, "height_A": 3.72, "nearest_neighbours_A": {"S": [3.57, 3.61, 3.66, 3.68, 3.72], "W": [4.09, 4.09, 4.17]}}, {"hop": "climbed", "top_eV": 13.32, "images_height_A": [3.72, 3.22, 1.35, -0.96, -2.7, -3.81, -4.41, -4.43, -4.42], "images_eV": [0.0, 5.1, 10.02, 13.32, 10.05, 4.46, 0.34, 0.36, 0.35], "images_cell_moment_muB": [1.0, 1.0, 1.0, 1.0, 1.0, 1.0, 1.0, 1.0, 1.0]}, {"minimum_eV": 0.35, "height_A": -4.42, "nearest_neighbours_A": {"S": [3.38, 3.39, 3.41]}}], "crosses_this_far_from_the_axis_A": 1.8, "higher_paths_tops_eV": [13.92]}, "structures": {"about": "Cartesian positions in Å, from r²SCAN+rVV10, of the guest and of 24 of the sheet's atoms about its way.", "cell": [[14.265, 8.236, 0.0], [-14.265, 8.236, 0.0], [0.0, 0.0, 17.0]], "empty": ["W 3.93 -3.19 -0.03", "W 2.26 -0.50 -0.12", "S 3.82 -1.36 1.51", "S 3.96 -1.36 -1.60", "W 5.51 -0.45 0.02", "W -0.72 -0.42 -0.20", "S 0.77 -1.39 -1.75", "W -2.30 2.25 -0.09", "S -0.82 1.36 -1.75", "W 0.70 2.21 -0.12", "S 2.15 1.24 1.50", "S 2.37 1.37 -1.62", "S 0.73 3.99 1.51", "S 0.80 4.10 -1.60", "W 3.91 2.26 0.03", "W -2.32 -3.15 -0.02", "S -0.73 -4.01 1.53", "S -0.77 -4.12 -1.59", "W 0.80 -3.12 -0.10", "S 2.33 -4.03 1.52", "S 2.36 -4.13 -1.60", "W -3.89 -0.43 -0.02", "S -2.17 -1.25 1.49", "S -2.35 -1.36 -1.65"], "landing_from_above": ["Cs 0.85 -1.33 3.56", "W 3.93 -3.18 -0.03", "W 2.28 -0.44 -0.17", "S 3.81 -1.34 1.49", "S 3.97 -1.36 -1.61", "W 5.52 -0.45 0.01", "W -0.75 -0.45 -0.19", "S 0.78 -1.38 -1.76", "W -2.29 2.22 -0.08", "S -0.80 1.35 -1.74", "W 0.74 2.21 -0.14", "S 2.19 1.27 1.51", "S 2.39 1.40 -1.65", "S 0.74 3.99 1.51", "S 0.80 4.12 -1.60", "W 3.92 2.27 0.02", "W -2.34 -3.16 -0.02", "S -0.74 -4.02 1.54", "S -0.79 -4.13 -1.60", "W 0.76 -3.12 -0.12", "S 2.31 -4.02 1.51", "S 2.37 -4.13 -1.60", "W -3.90 -0.44 -0.01", "S -2.19 -1.27 1.51", "S -2.36 -1.37 -1.65"], "landing_from_below": ["Cs -0.85 -0.49 -4.56", "W 3.93 -3.18 -0.03", "W 2.29 -0.44 -0.15", "S 3.82 -1.34 1.50", "S 3.97 -1.36 -1.61", "W 5.52 -0.45 0.01", "W -0.76 -0.44 -0.18", "S 0.79 -1.38 -1.73", "W -2.31 2.22 -0.09", "S -0.80 1.37 -1.73", "W 0.76 2.21 -0.15", "S 2.19 1.27 1.51", "S 2.41 1.39 -1.66", "S 0.75 3.98 1.50", "S 0.81 4.12 -1.61", "W 3.93 2.27 0.01", "W -2.34 -3.17 -0.01", "S -0.74 -4.02 1.54", "S -0.78 -4.13 -1.59", "W 0.77 -3.12 -0.09", "S 2.31 -4.02 1.52", "S 2.36 -4.12 -1.59", "W -3.91 -0.44 -0.01", "S -2.19 -1.27 1.51", "S -2.38 -1.37 -1.64"], "top_of_the_path": ["Cs 1.59 -0.85 -1.22", "W 4.10 -3.29 -0.06", "W 3.62 0.27 0.01", "S 4.08 -1.49 1.55", "S 4.42 -1.46 -1.58", "W 5.93 -0.69 0.15", "W -1.12 -0.78 -0.74", "S -0.22 -2.04 -2.71", "W -2.21 2.25 -0.13", "S -0.74 1.35 -1.84", "W 0.65 2.46 -0.12", "S 2.18 1.47 1.51", "S 2.50 1.83 -1.57", "S 0.73 4.12 1.60", "S 0.83 4.29 -1.58", "W 3.92 2.74 0.15", "W -2.55 -3.31 -0.20", "S -0.85 -4.00 1.31", "S -1.15 -4.47 -1.84", "W 0.40 -3.34 -0.59", "S 2.11 -3.83 1.21", "S 2.43 -4.11 -1.77", "W -3.99 -0.52 -0.07", "S -2.19 -1.40 1.25", "S -2.88 -1.56 -1.91"]}, "run_times": ["relaxation with r²SCAN+rVV10 in our DFT code (3 atoms): 5 s on 8 vCPUs (AMD EPYC).", "starting structures, relaxed by the learned potential PET-MAD-S 1.6 (79 atoms): 59 s on 4 vCPUs (AMD EPYC).", "r²SCAN+rVV10 relaxations in our DFT code, with searches for lower electronic states, 26 runs (79 to 80 atoms): 67 to 961 s each on 16 vCPUs (AMD EPYC, AMD EPYC 9755, Intel Xeon).", "a search for resting places and paths, by the learned potential PET-MAD-S 1.6 (80 atoms): 968 s on 8 vCPUs (AMD EPYC).", "r²SCAN+rVV10 climbing elastic band in our DFT code, with a search for lower electronic states at its top, 2 runs (80 atoms): 1,900 to 2,527 s each on 16 vCPUs (Intel Xeon).", "single points in our DFT code, with searches for lower electronic states, by r²SCAN+rVV10, rev-vdW-DF2, RPBE, 5 runs (1 to 80 atoms): 49 to 986 s each on 16 vCPUs (AMD EPYC, AMD EPYC 9755, Intel Xeon).", "HSE06+rVV10 single point in our DFT code, started from r²SCAN+rVV10's, with searches for lower electronic states, 3 runs (80 atoms): 33 to 44 s each on one H100.", "single points in our DFT code, with searches for lower electronic states, by r²SCAN+rVV10 (79 atoms): 507 s on 16 vCPUs (Intel Xeon).", "HSE06+rVV10 single point in our DFT code, started from r²SCAN+rVV10's, with searches for lower electronic states, 2 runs (1 to 79 atoms): 10 to 23 s each on one H200.", "r²SCAN+rVV10 relaxation of the solid metal in our DFT code (1 atoms): 21 s on 8 vCPUs (AMD EPYC)."]}